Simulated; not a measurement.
{"formula": "RbPaS2", "space_group": "R-3m", "property": "band gap", "method": {"name": "HSE06, without phonons or spin–orbit coupling", "program": "dft", "known_error": "In our tests HSE06 left no gap in two magnets that are measured to have one of about 1 eV or more."}, "notes": ["The calculation keeps the crystal's symmetry, so it could miss a gap that needs orbitals or charges to order, or atoms to pair.", "The remaining notes are on the crystal's structure and ground state.", "Few compounds of Pa have been made, so a missing competing phase is likelier than usual.", "A partly filled 5f shell has several states in r²SCAN, and a calculation can end in one that is up to 0.1 eV per atom above the lowest, with another gap and another ranking of the magnetic orders.", "r²SCAN puts the filled 5f levels of protactinium too high and the empty ones too low, which can close a gap.", "r²SCAN+rVV10 can give a metal moments that are too large, or that the real one lacks, and can choose the wrong order."], "caution": "The crystal's structure or ground state is in some doubt; see the notes after the results.", "structure": {"cell": {"a": 4.009, "c": 23.403}, "sites": [["Rb", "3a", 0, 0, 0], ["Pa", "3b", 0, 0, 0.5], ["S", "6c", 0, 0, 0.2341]], "relaxed_in": "r²SCAN+rVV10", "starting_structure": "a calculated one from the Open Quantum Materials Database"}, "values": {"band_gap_eV": 0.0}, "ground_state": {"method": "r²SCAN+rVV10", "program": "dft", "energy_above_hull_meV_per_atom": 55, "band_gap_eV": 0.0, "band_gap_with_spin_orbit_eV": 0.0, "magnetic_order": "antiferromagnetic"}, "notes_on_the_results": {"notes": ["The remaining notes are on the crystal's structure and ground state.", "The ground state's moments on protactinium are the spins alone, without the orbital moments that spin–orbit coupling brings. The real moments on protactinium, and their order, may be quite different, or they may vanish.", "A distortion to a lower symmetry strains the crystal by up to 1.2%, which is averaged out in the structure that is given.", "Spin–orbit coupling takes the ground state's density of states at the Fermi level from 0.53 to 0.70 per eV per atom. So large a change may come from a sharp peak, and is then unreliable."]}, "run_times": {"this_property": ["HSE06 single point with band energies, 2 runs (8 atoms, 98 k-points, bands at 8 k-points, spin-polarised): 19 to 40 min each on 16 vCPUs (Intel Xeon).", "PBEsol+U single point, 3 runs (8 atoms, 15 k-points, spin-polarised): 10 to 72 s each on 4 vCPUs (Intel Xeon), summing to 95 s.", "PBEsol+U search for the lowest filling of the orbitals (8 atoms, 15 k-points, spin-polarised, light settings): 2.4 min on 4 vCPUs (Intel Xeon).", "Together these used 16 vCPU-hours."]}}